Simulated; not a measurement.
{"material": "AuSb₂ on Si(111)", "family": "metallic compounds on silicon and germanium", "design": {"semiconductor": "Si", "face": "(111)", "contact": "AuSb2"}, "name": "AuSb₂ on Si(111)", "semiconductor": "Si", "semiconductor_face": "(111)", "contact": "AuSb2", "contact_structure": "relaxed from COD 9016730", "contact_space_group": "Pa-3", "spin": "none, so any magnetic order is left out", "terminating_element": null, "segregated_element": null, "method": "Periodic cells of alternating semiconductor and contact, each with two interfaces and its own orientation of the contact, which takes the strain. The learned potential PET-MAD chose each cell's endings and arrangement. Our DFT code then relaxed all but the semiconductor's middle in r²SCAN (with that build's own PAW datasets, at 480 eV). That build's own runs of the bulk crystals set its energies and levels against tables of the crystals' lattices, energies of formation and HSE06 band edges. Those tables and the comparison with measurements were made beforehand, with older builds of our DFT code. The potential searched each cell twice, on slabs with 6 and with 12 Å of the contact, and the first structure was kept unless the second was over 0.02 J/m² lower by that potential. A barrier joins r²SCAN's Fermi level to the bulk's HSE06 band edges through the electrostatic potential in that middle, with spin–orbit coupling in the valence edge. It and the interface energy are means of the cell's two interfaces. The interface energy is against the bulk semiconductor and the strained contact, whose strain energy is the learned potential's, at the chemical potentials given, which are in the middle of any range that is left free, and against the pure element for any added atoms. That with no reservoir has each cell at the potentials that favour it least, of those that the two crystals allow. A relaxation has settled once its forces are under 0.12 eV/Å and the next step promises under 0.03 eV, or once they are under 0.35 eV/Å and two steps have gained under 0.03 eV.", "check_against_measurements": {"summary": "This method failed its comparison with measurements on such contacts. Against published barriers of 12 compound contacts on Si and Ge, half of them sputtered nitrides and most with one reading, it was 0.30 eV off (root mean square). The difference between two contacts was 0.36 eV off, which is worse than the 0.26 eV of predicting none, and had the right sign in only 7 of 18 pairs that differ by 0.2 eV or more. Three of the nitrides, including the worst miss, had an amorphous layer at the interface, which the calculation lacks, but it fails without them too. SiGe and interface energies are unchecked. So these values are this method's, and aren't known to be a real contact's.", "properties": {}}, "notes": ["every interface is clean and at 0 K; the search lets the outer 3 to 4 Å of each crystal mix, which for a reactive metal can take up most or all of the contact, as that may be only 11 Å thick", "the search is short and can miss the lowest arrangement, and the barriers have no image lowering or band bending", "the k-mesh is shifted to leave out the zone's centre, so states at a band's very edge aren't sampled; a negative barrier means that the Fermi level lies in the band, and its size is rough", "VASP supplied the band edges' small steps from the k-mesh to the true extrema, and the spin–orbit shift"], "electron_barrier_eV": 0.68, "hole_barrier_eV": 0.44, "hse06_band_gap_eV": 1.12, "interface_energy_J_per_m2": 0.55, "interface_energy_with_no_reservoir_J_per_m2": 0.57, "values_are": "means over the cells", "cells_without_a_result": 0, "barrier_standard_error_eV": 0.07, "barrier_standard_error_is": "from the 0.14 eV by which such a contact's cells usually scatter", "chemical_potentials_against_the_elements_eV": {"Si": 0.0, "Au": -0.09, "Sb": -0.04}, "cells": [{"contact_face": "(210)", "contact_strains_percent": [2.2, -1.1], "area_angstrom2": 102.5, "formula": "Au18Sb40Si127", "electron_barrier_eV": 0.54, "hole_barrier_eV": 0.58, "interface_energy_J_per_m2": 0.52, "k_mesh": [4, 2, 1], "largest_force_eV_per_angstrom": 0.062, "relaxation_settled": true, "thickest_mixed_layer_angstrom": 0.0, "contact_atoms": 58, "contact_atoms_over_3.6_angstrom_from_the_semiconductors": 42, "structure_from_the_learned_potential": {"lattice_angstrom": [[0.0, 6.662, 0.0], [-15.386, 0.0, 0.0], [3.504, 3.08, 40.327]], "species": ["Sb", "Sb", "Sb", "Sb", "Au", "Au", "Sb", "Sb", "Sb", "Sb", "Au", "Au", "Sb", "Sb", "Sb", "Sb", "Si", "Si", "Si", "Si", "Si", "Si", "Si", "Si", "Si", "Si", "Si", "Si", "Si", "Si", "Si", "Si", "Si", "Si", "Si", "Si", "Si", "Si", "Si", "Si", "Si", "Si", "Si", "Si", "Si", "Si", "Si", "Si", "Si", "Si", "Si", "Si", "Si", "Si", "Si", "Si", "Si", "Si", "Si", "Si", "Si", "Si", "Si", "Si", "Si", "Si", "Si", "Si", "Si", "Si", "Si", "Si", "Si", "Si", "Si", "Si", "Si", "Si", "Si", "Si", "Si", "Si", "Si", "Si", "Si", "Si", "Si", "Si", "Si", "Si", "Si", "Si", "Si", "Si", "Si", "Si", "Si", "Si", "Si", "Si", "Si", "Si", "Si", "Si", "Si", "Si", "Si", "Si", "Si", "Si", "Si", "Si", "Si", "Si", "Si", "Si", "Si", "Si", "Si", "Si", "Si", "Si", "Si", "Si", "Si", "Si", "Si", "Si", "Si", "Si", "Si", "Si", "Si", "Si", "Si", "Si", "Si", "Si", "Si", "Si", "Si", "Si", "Si", "Sb", "Sb", "Sb", "Sb", "Au", "Au", "Sb", "Sb", "Sb", "Sb", "Au", "Au", "Sb", "Sb", "Sb", "Sb", "Au", "Au", "Sb", "Sb", "Sb", "Sb", "Au", "Au", "Sb", "Sb", "Sb", "Sb", "Au", "Au", "Sb", "Sb", "Sb", "Sb", "Au", "Au", "Sb", "Sb", "Sb", "Sb", "Au", "Au"], "cartesian_positions_angstrom": [[-0.61, 6.119, -17.06], [-4.425, 1.032, -16.683], [-12.25, 6.008, -16.648], [-8.453, 1.055, -16.342], [-0.247, 2.013, -16.008], [-8.13, 5.074, -15.367], [-3.787, 4.316, -14.704], [0.061, 4.472, -14.802], [-7.31, 2.661, -14.149], [-11.704, 2.713, -13.94], [-4.41, 1.748, -13.953], [-12.877, 5.356, -13.907], [-10.194, 6.178, -13.838], [-5.9, 6.023, -13.842], [-14.232, 1.29, -13.812], [-1.965, 6.277, -13.732], [-3.899, 2.136, -11.57], [-7.72, 2.268, -11.515], [-13.386, 5.498, -11.46], [-15.254, 2.129, -11.437], [-9.64, 5.611, -11.367], [-11.536, 2.259, -11.357], [-5.772, 5.547, -11.302], [-1.905, 5.541, -11.269], [-1.915, 3.229, -10.786], [-5.765, 3.285, -10.649], [-9.606, 3.369, -10.634], [-7.704, 0.054, -10.636], [-11.555, 0.025, -10.563], [-15.305, 6.6, -10.572], [-13.44, 3.335, -10.544], [-3.845, 6.668, -10.539], [-1.912, 3.296, -8.354], [-5.768, 3.329, -8.272], [-9.599, 3.349, -8.261], [-7.696, 0.031, -8.261], [-11.54, 0.02, -8.216], [-15.363, 6.643, -8.225], [-13.465, 3.336, -8.203], [-3.847, 6.657, -8.202], [-3.827, 4.415, -7.484], [-7.68, 4.461, -7.473], [-1.91, 1.106, -7.467], [-0.02, 4.422, -7.463], [-9.612, 1.131, -7.457], [-11.529, 4.451, -7.459], [-5.771, 1.119, -7.454], [-13.461, 1.112, -7.439], [-5.77, 1.11, -5.104], [-7.693, 4.442, -5.104], [-1.923, 1.11, -5.104], [-3.846, 4.442, -5.104], [-13.462, 1.11, -5.104], [0.0, 4.442, -5.104], [-9.616, 1.11, -5.104], [-11.539, 4.442, -5.104], [-3.846, 2.221, -4.318], [-5.77, 5.552, -4.318], [0.0, 2.221, -4.318], [-1.923, 5.552, -4.318], [-11.539, 2.221, -4.318], [-13.462, 5.552, -4.318], [-7.693, 2.221, -4.318], [-9.616, 5.552, -4.318], [-3.846, 2.221, -1.963], [-5.77, 5.552, -1.963], [0.0, 2.221, -1.963], [-1.923, 5.552, -1.963], [-11.539, 2.221, -1.963], [-13.462, 5.552, -1.963], [-7.693, 2.221, -1.963], [-9.616, 5.552, -1.963], [-1.923, 3.331, -1.178], [-3.846, 0.0, -1.178], [-13.462, 3.331, -1.178], [0.0, 6.662, -1.178], [-9.616, 3.331, -1.178], [-11.539, 6.662, -1.178], [-5.77, 3.331, -1.178], [-7.693, 6.662, -1.178], [-1.923, 3.331, 1.178], [-3.846, 6.662, 1.178], [-13.462, 3.331, 1.178], [0.0, 6.662, 1.178], [-9.616, 3.331, 1.178], [-11.539, 6.662, 1.178], [-5.77, 3.331, 1.178], [-7.693, 6.662, 1.178], [0.0, 4.442, 1.963], [-1.923, 1.11, 1.963], [-11.539, 4.442, 1.963], [-13.462, 1.11, 1.963], [-7.693, 4.442, 1.963], [-9.616, 1.11, 1.963], [-3.846, 4.442, 1.963], [-5.77, 1.11, 1.963], [0.0, 4.442, 4.318], [-1.923, 1.11, 4.318], [-11.539, 4.442, 4.318], [-13.462, 1.11, 4.318], [-7.693, 4.442, 4.318], [-9.616, 1.11, 4.318], [-3.846, 4.442, 4.318], [-5.77, 1.11, 4.318], [-13.462, 5.552, 5.104], [0.0, 2.221, 5.104], [-9.616, 5.552, 5.104], [-11.539, 2.221, 5.104], [-5.77, 5.552, 5.104], [-7.693, 2.221, 5.104], [-1.923, 5.552, 5.104], [-3.846, 2.221, 5.104], [-1.922, 5.539, 7.45], [-5.774, 5.54, 7.45], [-9.618, 5.538, 7.454], [-3.843, 2.221, 7.453], [-13.486, 5.561, 7.471], [-7.713, 2.206, 7.465], [-11.544, 2.238, 7.472], [-15.386, 2.235, 7.484], [-11.541, 6.662, 8.201], [-3.84, 6.654, 8.191], [-5.786, 3.314, 8.213], [-7.694, 6.637, 8.243], [-0.035, 0.01, 8.267], [-9.618, 3.334, 8.288], [-1.931, 3.332, 8.28], [-13.46, 3.354, 8.299], [-11.532, 6.639, 10.537], [-3.818, 6.656, 10.524], [-5.798, 3.304, 10.565], [-0.097, 0.116, 10.63], [-7.692, 6.621, 10.609], [-2.018, 3.298, 10.652], [-13.369, 3.389, 10.683], [-9.625, 3.366, 10.677], [-13.457, 1.121, 11.267], [-9.617, 1.106, 11.318], [-5.743, 1.063, 11.292], [-3.932, 4.459, 11.343], [-7.668, 4.404, 11.451], [-11.48, 4.521, 11.576], [-2.038, 1.138, 11.581], [-0.032, 4.48, 11.839], [-13.509, 0.518, 13.768], [-9.512, 0.583, 13.847], [-5.187, 0.732, 13.805], [-11.184, 5.008, 13.965], [-2.554, 1.332, 13.994], [-4.348, 4.573, 13.95], [-7.189, 3.999, 14.086], [-0.181, 2.36, 14.747], [-11.565, 2.387, 14.698], [-7.327, 1.55, 15.437], [-15.235, 4.753, 16.064], [-7.052, 5.708, 16.568], [-11.032, 5.676, 16.692], [-3.227, 0.768, 16.709], [-14.921, 0.644, 16.971], [-4.499, 4.981, 17.252], [-12.036, 1.509, 17.262], [-13.128, 4.008, 17.61], [-1.963, 4.067, 17.629], [-5.507, 2.4, 17.483], [-9.236, 2.4, 17.385], [-8.918, 4.92, 18.473], [-1.507, 1.54, 18.772], [-1.125, 5.664, 19.879], [-8.559, 0.776, 19.639], [-4.86, 5.728, 19.96], [-12.532, 0.747, 19.827], [-13.671, 4.894, 20.154], [-5.972, 1.585, 20.226], [-7.133, 4.081, 20.531], [-10.838, 4.139, 20.403], [-14.831, 2.389, 20.48], [-3.368, 2.391, 20.714], [-3.03, 4.879, 21.925], [-10.448, 1.641, 21.538], [-10.037, 5.789, 22.623], [-2.699, 0.752, 22.952], [-14.18, 5.766, 22.712], [-6.465, 0.774, 22.965], [-7.509, 4.898, 23.257], [-15.297, 1.614, 23.055]]}, "structure_relaxed_in_r2scan": {"lattice_angstrom": [[0.0, 6.662, 0.0], [-15.386, 0.0, 0.0], [3.512, 3.11, 40.341]], "species": ["Sb", "Sb", "Sb", "Sb", "Au", "Au", "Sb", "Sb", "Sb", "Sb", "Au", "Au", "Sb", "Sb", "Sb", "Sb", "Si", "Si", "Si", "Si", "Si", "Si", "Si", "Si", "Si", "Si", "Si", "Si", "Si", "Si", "Si", "Si", "Si", "Si", "Si", "Si", "Si", "Si", "Si", "Si", "Si", "Si", "Si", "Si", "Si", "Si", "Si", "Si", "Si", "Si", "Si", "Si", "Si", "Si", "Si", "Si", "Si", "Si", "Si", "Si", "Si", "Si", "Si", "Si", "Si", "Si", "Si", "Si", "Si", "Si", "Si", "Si", "Si", "Si", "Si", "Si", "Si", "Si", "Si", "Si", "Si", "Si", "Si", "Si", "Si", "Si", "Si", "Si", "Si", "Si", "Si", "Si", "Si", "Si", "Si", "Si", "Si", "Si", "Si", "Si", "Si", "Si", "Si", "Si", "Si", "Si", "Si", "Si", "Si", "Si", "Si", "Si", "Si", "Si", "Si", "Si", "Si", "Si", "Si", "Si", "Si", "Si", "Si", "Si", "Si", "Si", "Si", "Si", "Si", "Si", "Si", "Si", "Si", "Si", "Si", "Si", "Si", "Si", "Si", "Si", "Si", "Si", "Si", "Sb", "Sb", "Sb", "Sb", "Au", "Au", "Sb", "Sb", "Sb", "Sb", "Au", "Au", "Sb", "Sb", "Sb", "Sb", "Au", "Au", "Sb", "Sb", "Sb", "Sb", "Au", "Au", "Sb", "Sb", "Sb", "Sb", "Au", "Au", "Sb", "Sb", "Sb", "Sb", "Au", "Au", "Sb", "Sb", "Sb", "Sb", "Au", "Au"], "cartesian_positions_angstrom": [[-0.58, 6.12, -17.019], [-4.443, 1.028, -16.717], [-12.214, 6.011, -16.679], [-8.446, 1.099, -16.318], [-0.253, 2.032, -15.986], [-8.16, 5.117, -15.381], [-3.739, 4.332, -14.682], [0.047, 4.482, -14.752], [-7.378, 2.712, -14.127], [-11.672, 2.652, -13.886], [-4.433, 1.761, -13.962], [-12.871, 5.353, -13.911], [-10.212, 6.177, -13.793], [-5.869, 6.024, -13.849], [-14.217, 1.314, -13.785], [-1.96, 6.314, -13.716], [-3.911, 2.129, -11.584], [-7.737, 2.265, -11.5], [-13.388, 5.502, -11.467], [-15.254, 2.127, -11.42], [-9.643, 5.596, -11.335], [-11.546, 2.248, -11.308], [-5.764, 5.545, -11.302], [-1.908, 5.548, -11.261], [-1.925, 3.23, -10.814], [-5.77, 3.281, -10.66], [-9.615, 3.353, -10.608], [-7.7, 0.043, -10.632], [-11.562, 0.009, -10.544], [-15.303, 6.595, -10.569], [-13.446, 3.341, -10.535], [-3.848, 6.67, -10.533], [-1.914, 3.288, -8.37], [-5.77, 3.327, -8.28], [-9.601, 3.349, -8.246], [-7.696, 0.031, -8.26], [-11.545, 0.017, -8.203], [-15.361, 6.637, -8.221], [-13.466, 3.341, -8.197], [-3.85, 6.66, -8.199], [-3.826, 4.411, -7.494], [-7.679, 4.458, -7.474], [-1.908, 1.102, -7.471], [-0.026, 4.415, -7.466], [-9.612, 1.127, -7.455], [-11.53, 4.447, -7.452], [-5.774, 1.119, -7.453], [-13.464, 1.113, -7.437], [-5.77, 1.11, -5.104], [-7.693, 4.442, -5.104], [-1.923, 1.11, -5.104], [-3.846, 4.442, -5.104], [-13.462, 1.11, -5.104], [0.0, 4.442, -5.104], [-9.616, 1.11, -5.104], [-11.539, 4.442, -5.104], [-3.846, 2.221, -4.318], [-5.77, 5.552, -4.318], [0.0, 2.221, -4.318], [-1.923, 5.552, -4.318], [-11.539, 2.221, -4.318], [-13.462, 5.552, -4.318], [-7.693, 2.221, -4.318], [-9.616, 5.552, -4.318], [-3.846, 2.221, -1.963], [-5.77, 5.552, -1.963], [0.0, 2.221, -1.963], [-1.923, 5.552, -1.963], [-11.539, 2.221, -1.963], [-13.462, 5.552, -1.963], [-7.693, 2.221, -1.963], [-9.616, 5.552, -1.963], [-1.923, 3.331, -1.178], [-3.846, 0.0, -1.178], [-13.462, 3.331, -1.178], [0.0, 6.662, -1.178], [-9.616, 3.331, -1.178], [-11.539, 6.662, -1.178], [-5.77, 3.331, -1.178], [-7.693, 6.662, -1.178], [-1.923, 3.331, 1.178], [-3.846, 6.662, 1.178], [-13.462, 3.331, 1.178], [0.0, 6.662, 1.178], [-9.616, 3.331, 1.178], [-11.539, 6.662, 1.178], [-5.77, 3.331, 1.178], [-7.693, 6.662, 1.178], [0.0, 4.442, 1.963], [-1.923, 1.11, 1.963], [-11.539, 4.442, 1.963], [-13.462, 1.11, 1.963], [-7.693, 4.442, 1.963], [-9.616, 1.11, 1.963], [-3.846, 4.442, 1.963], [-5.77, 1.11, 1.963], [0.0, 4.442, 4.318], [-1.923, 1.11, 4.318], [-11.539, 4.442, 4.318], [-13.462, 1.11, 4.318], [-7.693, 4.442, 4.318], [-9.616, 1.11, 4.318], [-3.846, 4.442, 4.318], [-5.77, 1.11, 4.318], [-13.462, 5.552, 5.104], [0.0, 2.221, 5.104], [-9.616, 5.552, 5.104], [-11.539, 2.221, 5.104], [-5.77, 5.552, 5.104], [-7.693, 2.221, 5.104], [-1.923, 5.552, 5.104], [-3.846, 2.221, 5.104], [-1.919, 5.538, 7.446], [-5.774, 5.544, 7.448], [-9.619, 5.539, 7.454], [-3.838, 2.225, 7.449], [-13.485, 5.563, 7.474], [-7.717, 2.206, 7.464], [-11.546, 2.238, 7.477], [-15.38, 2.237, 7.487], [-11.54, 6.659, 8.207], [-3.835, 6.655, 8.177], [-5.785, 3.31, 8.198], [-7.696, 6.636, 8.243], [-0.039, 0.011, 8.264], [-9.62, 3.332, 8.288], [-1.928, 3.329, 8.278], [-13.454, 3.356, 8.31], [-11.534, 6.64, 10.546], [-3.82, 6.666, 10.504], [-5.79, 3.316, 10.541], [-0.093, 0.115, 10.619], [-7.697, 6.632, 10.609], [-2.01, 3.309, 10.646], [-13.37, 3.388, 10.701], [-9.624, 3.362, 10.677], [-13.463, 1.117, 11.269], [-9.625, 1.106, 11.331], [-5.737, 1.074, 11.261], [-3.929, 4.47, 11.312], [-7.665, 4.406, 11.423], [-11.47, 4.517, 11.575], [-2.037, 1.142, 11.554], [-0.034, 4.491, 11.848], [-13.507, 0.478, 13.759], [-9.531, 0.582, 13.87], [-5.137, 0.76, 13.765], [-11.174, 4.963, 13.974], [-2.514, 1.296, 13.966], [-4.359, 4.599, 13.898], [-7.197, 3.946, 14.044], [-0.168, 2.327, 14.749], [-11.608, 2.347, 14.684], [-7.277, 1.525, 15.467], [-15.259, 4.74, 16.064], [-7.047, 5.644, 16.492], [-11.02, 5.646, 16.709], [-3.23, 0.759, 16.712], [-14.946, 0.622, 16.966], [-4.5, 4.988, 17.236], [-12.002, 1.509, 17.282], [-13.132, 3.995, 17.619], [-1.971, 4.051, 17.644], [-5.461, 2.404, 17.474], [-9.203, 2.435, 17.381], [-8.87, 4.953, 18.466], [-1.533, 1.519, 18.799], [-1.148, 5.628, 19.892], [-8.568, 0.832, 19.639], [-4.897, 5.727, 19.94], [-12.507, 0.758, 19.852], [-13.669, 4.9, 20.161], [-5.986, 1.598, 20.214], [-7.126, 4.105, 20.524], [-10.799, 4.188, 20.412], [-14.842, 2.375, 20.473], [-3.395, 2.364, 20.744], [-3.081, 4.879, 21.923], [-10.434, 1.679, 21.563], [-10.034, 5.805, 22.641], [-2.736, 0.734, 22.97], [-14.177, 5.778, 22.719], [-6.477, 0.809, 22.954], [-7.494, 4.927, 23.239], [-15.286, 1.625, 23.064]]}}, {"contact_face": "(201)", "contact_strains_percent": [2.2, -1.1], "area_angstrom2": 102.5, "formula": "Au18Sb32Si128", "electron_barrier_eV": 0.63, "hole_barrier_eV": 0.48, "interface_energy_J_per_m2": 0.63, "k_mesh": [4, 2, 1], "largest_force_eV_per_angstrom": 0.061, "relaxation_settled": true, "thickest_mixed_layer_angstrom": 0.0, "contact_atoms": 50, "contact_atoms_over_3.6_angstrom_from_the_semiconductors": 34, "structure_from_the_learned_potential": {"lattice_angstrom": [[0.0, 6.662, 0.0], [-15.386, 0.0, 0.0], [2.757, 1.433, 38.027]], "species": ["Au", "Au", "Sb", "Sb", "Sb", "Sb", "Au", "Sb", "Au", "Sb", "Sb", "Au", "Au", "Sb", "Si", "Si", "Si", "Si", "Si", "Si", "Si", "Si", "Si", "Si", "Si", "Si", "Si", "Si", "Si", "Si", "Si", "Si", "Si", "Si", "Si", "Si", "Si", "Si", "Si", "Si", "Si", "Si", "Si", "Si", "Si", "Si", "Si", "Si", "Si", "Si", "Si", "Si", "Si", "Si", "Si", "Si", "Si", "Si", "Si", "Si", "Si", "Si", "Si", "Si", "Si", "Si", "Si", "Si", "Si", "Si", "Si", "Si", "Si", "Si", "Si", "Si", "Si", "Si", "Si", "Si", "Si", "Si", "Si", "Si", "Si", "Si", "Si", "Si", "Si", "Si", "Si", "Si", "Si", "Si", "Si", "Si", "Si", "Si", "Si", "Si", "Si", "Si", "Si", "Si", "Si", "Si", "Si", "Si", "Si", "Si", "Si", "Si", "Si", "Si", "Si", "Si", "Si", "Si", "Si", "Si", "Si", "Si", "Si", "Si", "Si", "Si", "Si", "Si", "Si", "Si", "Si", "Si", "Si", "Si", "Si", "Si", "Si", "Si", "Si", "Si", "Si", "Si", "Sb", "Au", "Au", "Sb", "Sb", "Au", "Sb", "Au", "Sb", "Sb", "Sb", "Sb", "Au", "Au", "Sb", "Sb", "Sb", "Sb", "Au", "Au", "Sb", "Sb", "Sb", "Sb", "Au", "Au", "Sb", "Sb", "Sb", "Sb", "Au", "Au", "Sb", "Sb", "Sb", "Sb"], "cartesian_positions_angstrom": [[-11.33, 2.528, -16.234], [-3.829, 5.97, -15.802], [-13.769, 3.678, -15.588], [-7.512, 4.393, -15.423], [-1.826, 2.801, -14.925], [-11.6, 0.046, -15.043], [-14.095, 5.908, -14.062], [-1.639, 5.557, -14.046], [-4.132, 1.806, -14.006], [-5.989, 6.469, -13.908], [-14.87, 1.83, -13.696], [-8.092, 1.594, -13.755], [-9.616, 5.608, -13.635], [-10.452, 2.976, -13.676], [-3.872, 2.169, -11.618], [-13.521, 5.59, -11.615], [-1.935, 5.542, -11.416], [-5.782, 5.59, -11.408], [-7.73, 2.162, -11.41], [-11.48, 2.265, -11.343], [-15.336, 2.226, -11.22], [-9.567, 5.54, -11.273], [-5.765, 3.306, -10.753], [-1.981, 3.302, -10.691], [-11.572, 6.646, -10.698], [-3.848, 0.019, -10.639], [-13.412, 3.425, -10.63], [-15.376, 6.62, -10.576], [-7.671, 6.665, -10.5], [-9.567, 3.326, -10.474], [-5.757, 3.336, -8.336], [-1.933, 3.319, -8.297], [-11.559, 6.672, -8.301], [-3.84, 6.658, -8.268], [-13.442, 3.359, -8.257], [-0.001, 6.652, -8.225], [-7.674, 6.663, -8.172], [-9.597, 3.328, -8.154], [-3.845, 4.436, -7.482], [-13.462, 1.124, -7.472], [-0.006, 4.428, -7.469], [-1.926, 1.109, -7.466], [-5.746, 1.132, -7.466], [-11.532, 4.465, -7.454], [-9.629, 1.092, -7.452], [-7.655, 4.432, -7.446], [-5.77, 1.11, -5.104], [-7.693, 4.442, -5.104], [-1.923, 1.11, -5.104], [-3.846, 4.442, -5.104], [-13.462, 1.11, -5.104], [0.0, 4.442, -5.104], [-9.616, 1.11, -5.104], [-11.539, 4.442, -5.104], [-3.846, 2.221, -4.318], [-5.77, 5.552, -4.318], [0.0, 2.221, -4.318], [-1.923, 5.552, -4.318], [-11.539, 2.221, -4.318], [-13.462, 5.552, -4.318], [-7.693, 2.221, -4.318], [-9.616, 5.552, -4.318], [-3.846, 2.221, -1.963], [-5.77, 5.552, -1.963], [0.0, 2.221, -1.963], [-1.923, 5.552, -1.963], [-11.539, 2.221, -1.963], [-13.462, 5.552, -1.963], [-7.693, 2.221, -1.963], [-9.616, 5.552, -1.963], [-1.923, 3.331, -1.178], [-3.846, 0.0, -1.178], [-13.462, 3.331, -1.178], [0.0, 6.662, -1.178], [-9.616, 3.331, -1.178], [-11.539, 6.662, -1.178], [-5.77, 3.331, -1.178], [-7.693, 6.662, -1.178], [-1.923, 3.331, 1.178], [-3.846, 6.662, 1.178], [-13.462, 3.331, 1.178], [0.0, 6.662, 1.178], [-9.616, 3.331, 1.178], [-11.539, 6.662, 1.178], [-5.77, 3.331, 1.178], [-7.693, 6.662, 1.178], [0.0, 4.442, 1.963], [-1.923, 1.11, 1.963], [-11.539, 4.442, 1.963], [-13.462, 1.11, 1.963], [-7.693, 4.442, 1.963], [-9.616, 1.11, 1.963], [-3.846, 4.442, 1.963], [-5.77, 1.11, 1.963], [0.0, 4.442, 4.318], [-1.923, 1.11, 4.318], [-11.539, 4.442, 4.318], [-13.462, 1.11, 4.318], [-7.693, 4.442, 4.318], [-9.616, 1.11, 4.318], [-3.846, 4.442, 4.318], [-5.77, 1.11, 4.318], [-13.462, 5.552, 5.104], [0.0, 2.221, 5.104], [-9.616, 5.552, 5.104], [-11.539, 2.221, 5.104], [-5.77, 5.552, 5.104], [-7.693, 2.221, 5.104], [-1.923, 5.552, 5.104], [-3.846, 2.221, 5.104], [-0.037, 2.229, 7.446], [-13.449, 5.571, 7.452], [-11.547, 2.194, 7.454], [-1.946, 5.529, 7.466], [-5.769, 5.552, 7.465], [-7.687, 2.235, 7.468], [-9.616, 5.535, 7.471], [-3.847, 2.225, 7.48], [-13.481, 3.334, 8.155], [-0.019, 6.661, 8.173], [-7.693, 0.011, 8.224], [-9.639, 3.3, 8.258], [-3.854, 0.003, 8.263], [-5.76, 3.342, 8.295], [-11.518, 6.649, 8.305], [-1.936, 3.325, 8.334], [-13.511, 3.338, 10.475], [-0.021, 6.658, 10.503], [-7.702, 0.04, 10.573], [-9.666, 3.236, 10.631], [-3.843, 6.645, 10.632], [-5.708, 3.363, 10.687], [-11.505, 0.016, 10.703], [-1.924, 3.356, 10.75], [-13.512, 1.124, 11.273], [-7.741, 4.435, 11.216], [-11.598, 4.395, 11.346], [-15.347, 4.5, 11.417], [-1.912, 1.073, 11.404], [-5.757, 1.122, 11.406], [-9.554, 1.072, 11.618], [-3.817, 4.496, 11.612], [-12.637, 3.692, 13.679], [-13.487, 1.065, 13.635], [-15.007, 5.06, 13.769], [-8.215, 4.841, 13.689], [-1.713, 0.205, 13.904], [-3.572, 4.865, 13.996], [-6.056, 1.12, 14.033], [-8.974, 0.759, 14.066], [-11.484, 6.63, 15.027], [-5.87, 3.876, 14.921], [-0.218, 2.299, 15.402], [-9.316, 2.996, 15.579], [-3.878, 0.695, 15.794], [-11.752, 4.151, 16.231], [-2.766, 3.307, 16.272], [-14.381, 5.114, 16.527], [-12.179, 1.59, 17.281], [-8.316, 6.462, 16.988], [-14.881, 0.911, 17.721], [-7.166, 3.85, 17.352], [-5.936, 1.284, 17.655], [-2.13, 6.591, 17.848], [-15.157, 3.443, 18.824], [-11.278, 4.909, 18.782], [-10.168, 0.728, 19.01], [-2.47, 4.064, 19.014], [-9.049, 3.204, 19.242], [-5.174, 4.674, 19.188], [-2.816, 1.532, 20.169], [-14.409, 6.822, 20.358], [-5.452, 0.55, 20.286], [-13.165, 4.259, 20.667], [-12.029, 1.642, 21.023], [-8.154, 6.521, 20.729], [-5.939, 3.015, 21.498], [-2.203, 4.806, 21.764]]}, "structure_relaxed_in_r2scan": {"lattice_angstrom": [[0.0, 6.662, 0.0], [-15.386, 0.0, 0.0], [2.777, 1.372, 38.015]], "species": ["Au", "Au", "Sb", "Sb", "Sb", "Sb", "Au", "Sb", "Au", "Sb", "Sb", "Au", "Au", "Sb", "Si", "Si", "Si", "Si", "Si", "Si", "Si", "Si", "Si", "Si", "Si", "Si", "Si", "Si", "Si", "Si", "Si", "Si", "Si", "Si", "Si", "Si", "Si", "Si", "Si", "Si", "Si", "Si", "Si", "Si", "Si", "Si", "Si", "Si", "Si", "Si", "Si", "Si", "Si", "Si", "Si", "Si", "Si", "Si", "Si", "Si", "Si", "Si", "Si", "Si", "Si", "Si", "Si", "Si", "Si", "Si", "Si", "Si", "Si", "Si", "Si", "Si", "Si", "Si", "Si", "Si", "Si", "Si", "Si", "Si", "Si", "Si", "Si", "Si", "Si", "Si", "Si", "Si", "Si", "Si", "Si", "Si", "Si", "Si", "Si", "Si", "Si", "Si", "Si", "Si", "Si", "Si", "Si", "Si", "Si", "Si", "Si", "Si", "Si", "Si", "Si", "Si", "Si", "Si", "Si", "Si", "Si", "Si", "Si", "Si", "Si", "Si", "Si", "Si", "Si", "Si", "Si", "Si", "Si", "Si", "Si", "Si", "Si", "Si", "Si", "Si", "Si", "Si", "Sb", "Au", "Au", "Sb", "Sb", "Au", "Sb", "Au", "Sb", "Sb", "Sb", "Sb", "Au", "Au", "Sb", "Sb", "Sb", "Sb", "Au", "Au", "Sb", "Sb", "Sb", "Sb", "Au", "Au", "Sb", "Sb", "Sb", "Sb", "Au", "Au", "Sb", "Sb", "Sb", "Sb"], "cartesian_positions_angstrom": [[-11.363, 2.539, -16.186], [-3.824, 6.005, -15.796], [-13.781, 3.713, -15.548], [-7.48, 4.418, -15.353], [-1.808, 2.786, -14.926], [-11.622, 0.075, -14.956], [-14.134, 5.948, -14.059], [-1.672, 5.545, -14.025], [-4.14, 1.855, -13.988], [-6.002, 6.53, -13.867], [-14.831, 1.857, -13.664], [-8.119, 1.614, -13.721], [-9.575, 5.65, -13.617], [-10.45, 3.021, -13.641], [-3.859, 2.16, -11.594], [-13.532, 5.58, -11.609], [-1.941, 5.539, -11.39], [-5.789, 5.587, -11.4], [-7.725, 2.154, -11.388], [-11.495, 2.249, -11.336], [-15.342, 2.225, -11.186], [-9.561, 5.515, -11.253], [-5.762, 3.298, -10.759], [-1.982, 3.298, -10.676], [-11.574, 6.626, -10.716], [-3.857, 0.012, -10.627], [-13.414, 3.42, -10.618], [-15.376, 6.614, -10.569], [-7.671, 6.655, -10.487], [-9.575, 3.305, -10.474], [-5.76, 3.329, -8.341], [-1.936, 3.319, -8.289], [-11.561, 6.665, -8.31], [-3.844, 6.654, -8.263], [-13.439, 3.359, -8.252], [-0.002, 6.649, -8.22], [-7.681, 6.66, -8.165], [-9.598, 3.321, -8.152], [-3.853, 4.429, -7.483], [-13.46, 1.119, -7.476], [-0.006, 4.423, -7.468], [-1.931, 1.105, -7.467], [-5.75, 1.127, -7.465], [-11.532, 4.462, -7.455], [-9.635, 1.085, -7.451], [-7.656, 4.425, -7.449], [-5.77, 1.11, -5.104], [-7.693, 4.442, -5.104], [-1.923, 1.11, -5.104], [-3.846, 4.442, -5.104], [-13.462, 1.11, -5.104], [0.0, 4.442, -5.104], [-9.616, 1.11, -5.104], [-11.539, 4.442, -5.104], [-3.846, 2.221, -4.318], [-5.77, 5.552, -4.318], [0.0, 2.221, -4.318], [-1.923, 5.552, -4.318], [-11.539, 2.221, -4.318], [-13.462, 5.552, -4.318], [-7.693, 2.221, -4.318], [-9.616, 5.552, -4.318], [-3.846, 2.221, -1.963], [-5.77, 5.552, -1.963], [0.0, 2.221, -1.963], [-1.923, 5.552, -1.963], [-11.539, 2.221, -1.963], [-13.462, 5.552, -1.963], [-7.693, 2.221, -1.963], [-9.616, 5.552, -1.963], [-1.923, 3.331, -1.178], [-3.846, 0.0, -1.178], [-13.462, 3.331, -1.178], [0.0, 6.662, -1.178], [-9.616, 3.331, -1.178], [-11.539, 6.662, -1.178], [-5.77, 3.331, -1.178], [-7.693, 6.662, -1.178], [-1.923, 3.331, 1.178], [-3.846, 6.662, 1.178], [-13.462, 3.331, 1.178], [0.0, 6.662, 1.178], [-9.616, 3.331, 1.178], [-11.539, 6.662, 1.178], [-5.77, 3.331, 1.178], [-7.693, 6.662, 1.178], [0.0, 4.442, 1.963], [-1.923, 1.11, 1.963], [-11.539, 4.442, 1.963], [-13.462, 1.11, 1.963], [-7.693, 4.442, 1.963], [-9.616, 1.11, 1.963], [-3.846, 4.442, 1.963], [-5.77, 1.11, 1.963], [0.0, 4.442, 4.318], [-1.923, 1.11, 4.318], [-11.539, 4.442, 4.318], [-13.462, 1.11, 4.318], [-7.693, 4.442, 4.318], [-9.616, 1.11, 4.318], [-3.846, 4.442, 4.318], [-5.77, 1.11, 4.318], [-13.462, 5.552, 5.104], [0.0, 2.221, 5.104], [-9.616, 5.552, 5.104], [-11.539, 2.221, 5.104], [-5.77, 5.552, 5.104], [-7.693, 2.221, 5.104], [-1.923, 5.552, 5.104], [-3.846, 2.221, 5.104], [-0.038, 2.238, 7.449], [-13.444, 5.579, 7.452], [-11.549, 2.202, 7.455], [-1.944, 5.537, 7.464], [-5.764, 5.559, 7.466], [-7.688, 2.241, 7.468], [-9.62, 5.545, 7.477], [-3.841, 2.235, 7.482], [-13.483, 3.343, 8.153], [-0.013, 6.666, 8.165], [-7.692, 0.016, 8.22], [-9.642, 3.304, 8.251], [-3.851, 0.01, 8.261], [-5.758, 3.346, 8.289], [-11.519, 6.661, 8.312], [-1.934, 3.336, 8.341], [-13.507, 3.362, 10.475], [-0.024, 6.674, 10.486], [-7.705, 0.054, 10.569], [-9.668, 3.245, 10.618], [-3.838, 6.656, 10.624], [-5.712, 3.37, 10.676], [-11.506, 0.041, 10.717], [-1.933, 3.37, 10.758], [-13.521, 1.151, 11.252], [-7.739, 4.442, 11.182], [-11.587, 4.418, 11.336], [-15.357, 4.514, 11.391], [-1.907, 1.082, 11.396], [-5.754, 1.129, 11.388], [-9.548, 1.087, 11.613], [-3.836, 4.509, 11.592], [-12.638, 3.658, 13.642], [-13.526, 1.031, 13.617], [-14.972, 5.06, 13.726], [-8.265, 4.818, 13.655], [-1.698, 0.152, 13.866], [-3.566, 4.833, 13.984], [-6.026, 1.137, 14.023], [-8.945, 0.727, 14.072], [-11.47, 6.616, 14.952], [-5.9, 3.9, 14.919], [-0.234, 2.288, 15.336], [-9.311, 2.973, 15.549], [-3.881, 0.687, 15.796], [-11.73, 4.159, 16.185], [-2.757, 3.273, 16.227], [-14.34, 5.135, 16.47], [-12.137, 1.575, 17.199], [-8.265, 6.414, 17.052], [-14.879, 0.911, 17.674], [-7.158, 3.818, 17.379], [-5.939, 1.262, 17.687], [-2.135, 6.585, 17.866], [-15.159, 3.452, 18.716], [-11.263, 4.901, 18.747], [-10.161, 0.711, 19.006], [-2.468, 4.045, 19.007], [-9.055, 3.181, 19.265], [-5.162, 4.634, 19.294], [-2.799, 1.504, 20.153], [-14.381, 6.821, 20.324], [-5.444, 0.513, 20.334], [-13.162, 4.266, 20.629], [-12.058, 1.669, 20.952], [-8.185, 6.499, 20.809], [-5.977, 2.95, 21.545], [-2.177, 4.8, 21.79]]}}, {"contact_face": "(111)", "contact_strains_percent": [6.8, 6.8], "area_angstrom2": 89.7, "formula": "Au16Sb26Si112", "electron_barrier_eV": 0.8, "hole_barrier_eV": 0.32, "interface_energy_J_per_m2": 0.51, "rough_electron_barriers_at_the_semiconductors_upper_and_lower_faces_from_the_field_in_its_middle_eV": [0.73, 0.86], "k_mesh": [4, 4, 1], "largest_force_eV_per_angstrom": 0.066, "relaxation_settled": true, "thickest_mixed_layer_angstrom": 0.0, "contact_atoms": 42, "contact_atoms_over_3.6_angstrom_from_the_semiconductors": 27, "structure_from_the_learned_potential": {"lattice_angstrom": [[-1.923, 9.993, 0.0], [-7.693, -6.662, 0.0], [0.92, -2.124, 37.826]], "species": ["Sb", "Sb", "Sb", "Sb", "Sb", "Sb", "Au", "Sb", "Au", "Au", "Sb", "Sb", "Au", "Si", "Si", "Si", "Si", "Si", "Si", "Si", "Si", "Si", "Si", "Si", "Si", "Si", "Si", "Si", "Si", "Si", "Si", "Si", "Si", "Si", "Si", "Si", "Si", "Si", "Si", "Si", "Si", "Si", "Si", "Si", "Si", "Si", "Si", "Si", "Si", "Si", "Si", "Si", "Si", "Si", "Si", "Si", "Si", "Si", "Si", "Si", "Si", "Si", "Si", "Si", "Si", "Si", "Si", "Si", "Si", "Si", "Si", "Si", "Si", "Si", "Si", "Si", "Si", "Si", "Si", "Si", "Si", "Si", "Si", "Si", "Si", "Si", "Si", "Si", "Si", "Si", "Si", "Si", "Si", "Si", "Si", "Si", "Si", "Si", "Si", "Si", "Si", "Si", "Si", "Si", "Si", "Si", "Si", "Si", "Si", "Si", "Si", "Si", "Si", "Si", "Si", "Si", "Si", "Si", "Si", "Si", "Si", "Si", "Si", "Si", "Si", "Au", "Sb", "Au", "Au", "Au", "Sb", "Sb", "Sb", "Sb", "Sb", "Sb", "Sb", "Au", "Au", "Au", "Au", "Sb", "Sb", "Sb", "Sb", "Sb", "Sb", "Sb", "Sb", "Au", "Au", "Au", "Au", "Sb"], "cartesian_positions_angstrom": [[-1.233, 4.964, -16.564], [-2.822, 0.969, -16.243], [-7.963, 4.757, -15.968], [-9.176, 2.228, -15.261], [-3.952, 4.632, -15.113], [-3.886, -1.935, -14.993], [-1.912, -0.342, -13.932], [-0.566, 2.189, -13.843], [-6.421, 5.499, -13.821], [-3.626, 2.131, -13.856], [-6.655, 1.971, -13.819], [-6.484, -0.921, -13.82], [-1.486, 5.053, -13.805], [-1.901, -1.053, -11.586], [-5.794, 5.552, -11.512], [-1.891, 5.525, -11.474], [-3.818, 2.25, -11.443], [-7.594, 2.195, -11.346], [-7.706, -4.453, -11.301], [-5.797, -1.088, -11.313], [-3.843, 6.69, -10.777], [-1.905, 9.952, -10.65], [-3.807, 0.023, -10.653], [-5.751, -3.337, -10.615], [-5.713, 3.372, -10.583], [-1.935, 3.348, -10.546], [-7.726, -0.01, -10.531], [-3.846, 6.676, -8.35], [-3.839, -0.004, -8.276], [-9.593, 3.316, -8.27], [-5.767, -3.329, -8.247], [-5.748, 3.345, -8.232], [-1.925, 3.333, -8.205], [-7.699, 0.007, -8.194], [-3.834, -2.222, -7.477], [-1.912, 1.098, -7.467], [-1.942, 7.77, -7.461], [-3.839, 4.474, -7.46], [-7.685, 4.442, -7.46], [-5.754, 1.115, -7.46], [-7.687, -2.223, -7.446], [-7.693, -2.221, -5.104], [-1.923, 7.773, -5.104], [-5.77, 1.11, -5.104], [-7.693, 4.442, -5.104], [-1.923, 1.11, -5.104], [-3.846, 4.442, -5.104], [-3.846, -2.221, -5.104], [-5.77, -1.11, -4.318], [-7.693, 2.221, -4.318], [-3.846, 2.221, -4.318], [-5.77, 5.552, -4.318], [-7.693, -4.442, -4.318], [-1.923, 5.552, -4.318], [-1.923, -1.11, -4.318], [-5.77, -1.11, -1.963], [-7.693, 2.221, -1.963], [-3.846, 2.221, -1.963], [-5.77, 5.552, -1.963], [-7.693, -4.442, -1.963], [-1.923, 5.552, -1.963], [-1.923, -1.11, -1.963], [-3.846, 0.0, -1.178], [-5.77, 3.331, -1.178], [-1.923, 3.331, -1.178], [-3.846, 6.662, -1.178], [-5.77, -3.331, -1.178], [-7.693, -0.0, -1.178], [-1.923, 9.993, -1.178], [-3.846, 0.0, 1.178], [-5.77, 3.331, 1.178], [-1.923, 3.331, 1.178], [-3.846, 6.662, 1.178], [-5.77, -3.331, 1.178], [-7.693, -0.0, 1.178], [-1.923, 9.993, 1.178], [-1.923, 1.11, 1.963], [-3.846, 4.442, 1.963], [-7.693, -2.221, 1.963], [-1.923, 7.773, 1.963], [-3.846, -2.221, 1.963], [-5.77, 1.11, 1.963], [-7.693, 4.442, 1.963], [-1.923, 1.11, 4.318], [-3.846, 4.442, 4.318], [-7.693, -2.221, 4.318], [-1.923, 7.773, 4.318], [-3.846, -2.221, 4.318], [-5.77, 1.11, 4.318], [-7.693, 4.442, 4.318], [-7.693, -4.442, 5.104], [-1.923, 5.552, 5.104], [-5.77, -1.11, 5.104], [-7.693, 2.221, 5.104], [-1.923, -1.11, 5.104], [-3.846, 2.221, 5.104], [-5.77, 5.552, 5.104], [-1.937, -1.108, 7.452], [-7.703, -4.432, 7.452], [-1.92, 5.54, 7.458], [-5.784, 5.528, 7.465], [-7.689, 2.22, 7.469], [-5.773, -1.102, 7.475], [-3.859, 2.227, 7.468], [-3.854, 6.651, 8.192], [-7.7, -6.657, 8.202], [-5.775, -3.331, 8.243], [-3.848, 0.014, 8.27], [-7.705, 0.003, 8.276], [-1.934, 3.323, 8.265], [-5.775, 3.314, 8.322], [-3.854, 6.612, 10.528], [-7.709, -6.616, 10.538], [-5.791, -3.355, 10.605], [-3.82, 0.017, 10.649], [-1.957, 3.299, 10.633], [-7.715, -0.001, 10.666], [-5.772, 3.331, 10.729], [-1.99, 7.816, 11.296], [-3.83, -2.252, 11.305], [-7.724, -2.25, 11.392], [-7.734, 4.439, 11.455], [-3.824, 4.46, 11.476], [-5.779, 1.06, 11.505], [-1.891, 1.11, 11.509], [-5.881, -0.306, 13.586], [-2.554, 8.268, 13.808], [-3.568, 4.742, 13.799], [-8.057, 4.435, 13.833], [-1.322, 1.064, 13.872], [-3.595, -1.924, 13.886], [-7.384, -2.537, 14.0], [-6.097, 2.235, 14.403], [-6.076, 5.645, 15.365], [-3.319, 2.224, 15.32], [-1.418, 6.085, 15.361], [-7.513, -6.043, 16.294], [-2.709, -0.133, 16.764], [-7.359, 1.386, 16.694], [-3.586, 4.786, 16.655], [-6.331, -3.404, 16.88], [-5.425, -0.744, 17.186], [-3.985, 7.356, 17.87], [-5.543, 3.186, 18.0], [-1.138, 3.883, 17.939], [-8.978, 1.144, 18.861], [-2.007, 1.331, 19.173], [-7.254, 5.276, 19.105], [-5.41, -0.717, 20.051], [-8.309, -1.236, 20.177], [-3.519, -2.965, 20.241], [-7.268, -6.445, 20.259], [-4.581, 1.968, 20.312], [-3.486, 4.655, 20.499]]}, "structure_relaxed_in_r2scan": {"lattice_angstrom": [[-1.923, 9.993, 0.0], [-7.693, -6.662, 0.0], [0.969, -2.121, 37.765]], "species": ["Sb", "Sb", "Sb", "Sb", "Sb", "Sb", "Au", "Sb", "Au", "Au", "Sb", "Sb", "Au", "Si", "Si", "Si", "Si", "Si", "Si", "Si", "Si", "Si", "Si", "Si", "Si", "Si", "Si", "Si", "Si", "Si", "Si", "Si", "Si", "Si", "Si", "Si", "Si", "Si", "Si", "Si", "Si", "Si", "Si", "Si", "Si", "Si", "Si", "Si", "Si", "Si", "Si", "Si", "Si", "Si", "Si", "Si", "Si", "Si", "Si", "Si", "Si", "Si", "Si", "Si", "Si", "Si", "Si", "Si", "Si", "Si", "Si", "Si", "Si", "Si", "Si", "Si", "Si", "Si", "Si", "Si", "Si", "Si", "Si", "Si", "Si", "Si", "Si", "Si", "Si", "Si", "Si", "Si", "Si", "Si", "Si", "Si", "Si", "Si", "Si", "Si", "Si", "Si", "Si", "Si", "Si", "Si", "Si", "Si", "Si", "Si", "Si", "Si", "Si", "Si", "Si", "Si", "Si", "Si", "Si", "Si", "Si", "Si", "Si", "Si", "Si", "Au", "Sb", "Au", "Au", "Au", "Sb", "Sb", "Sb", "Sb", "Sb", "Sb", "Sb", "Au", "Au", "Au", "Au", "Sb", "Sb", "Sb", "Sb", "Sb", "Sb", "Sb", "Sb", "Au", "Au", "Au", "Au", "Sb"], "cartesian_positions_angstrom": [[-1.252, 4.964, -16.529], [-2.847, 0.946, -16.238], [-8.061, 4.778, -15.9], [-9.208, 2.216, -15.224], [-3.919, 4.65, -15.016], [-3.96, -1.891, -14.946], [-1.939, -0.344, -13.916], [-0.578, 2.178, -13.826], [-6.414, 5.474, -13.769], [-3.665, 2.122, -13.85], [-6.665, 1.889, -13.82], [-6.515, -0.979, -13.76], [-1.501, 5.063, -13.751], [-1.904, -1.051, -11.566], [-5.783, 5.541, -11.464], [-1.887, 5.536, -11.429], [-3.822, 2.25, -11.437], [-7.592, 2.192, -11.338], [-7.698, -4.45, -11.289], [-5.791, -1.094, -11.266], [-3.838, 6.697, -10.776], [-1.899, 9.953, -10.661], [-3.802, 0.028, -10.655], [-5.747, -3.344, -10.604], [-5.711, 3.357, -10.576], [-1.931, 3.341, -10.552], [-7.714, -0.005, -10.512], [-3.844, 6.676, -8.352], [-3.838, -0.001, -8.279], [-9.59, 3.311, -8.279], [-5.761, -3.333, -8.239], [-5.743, 3.346, -8.227], [-1.924, 3.332, -8.209], [-7.699, 0.011, -8.182], [-3.828, -2.22, -7.482], [-1.907, 1.095, -7.475], [-1.944, 7.77, -7.463], [-3.834, 4.475, -7.465], [-7.684, 4.436, -7.465], [-5.75, 1.116, -7.461], [-7.685, -2.224, -7.451], [-7.693, -2.221, -5.104], [-1.923, 7.773, -5.104], [-5.77, 1.11, -5.104], [-7.693, 4.442, -5.104], [-1.923, 1.11, -5.104], [-3.846, 4.442, -5.104], [-3.846, -2.221, -5.104], [-5.77, -1.11, -4.318], [-7.693, 2.221, -4.318], [-3.846, 2.221, -4.318], [-5.77, 5.552, -4.318], [-7.693, -4.442, -4.318], [-1.923, 5.552, -4.318], [-1.923, -1.11, -4.318], [-5.77, -1.11, -1.963], [-7.693, 2.221, -1.963], [-3.846, 2.221, -1.963], [-5.77, 5.552, -1.963], [-7.693, -4.442, -1.963], [-1.923, 5.552, -1.963], [-1.923, -1.11, -1.963], [-3.846, 0.0, -1.178], [-5.77, 3.331, -1.178], [-1.923, 3.331, -1.178], [-3.846, 6.662, -1.178], [-5.77, -3.331, -1.178], [-7.693, 0.0, -1.178], [-1.923, 9.993, -1.178], [-3.846, 0.0, 1.178], [-5.77, 3.331, 1.178], [-1.923, 3.331, 1.178], [-3.846, 6.662, 1.178], [-5.77, -3.331, 1.178], [-7.693, 0.0, 1.178], [-1.923, 9.993, 1.178], [-1.923, 1.11, 1.963], [-3.846, 4.442, 1.963], [-7.693, -2.221, 1.963], [-1.923, 7.773, 1.963], [-3.846, -2.221, 1.963], [-5.77, 1.11, 1.963], [-7.693, 4.442, 1.963], [-1.923, 1.11, 4.318], [-3.846, 4.442, 4.318], [-7.693, -2.221, 4.318], [-1.923, 7.773, 4.318], [-3.846, -2.221, 4.318], [-5.77, 1.11, 4.318], [-7.693, 4.442, 4.318], [-7.693, -4.442, 5.104], [-1.923, 5.552, 5.104], [-5.77, -1.11, 5.104], [-7.693, 2.221, 5.104], [-1.923, -1.11, 5.104], [-3.846, 2.221, 5.104], [-5.77, 5.552, 5.104], [-1.936, -1.109, 7.455], [-7.702, -4.435, 7.455], [-1.925, 5.538, 7.462], [-5.787, 5.525, 7.47], [-7.685, 2.217, 7.472], [-5.774, -1.105, 7.477], [-3.86, 2.226, 7.471], [-3.857, 6.65, 8.194], [-7.695, -6.661, 8.203], [-5.776, -3.334, 8.247], [-3.848, 0.014, 8.266], [-7.706, -0.002, 8.271], [-1.934, 3.32, 8.262], [-5.773, 3.312, 8.328], [-3.858, 6.616, 10.53], [-7.708, -6.622, 10.539], [-5.79, -3.352, 10.609], [-3.813, 0.006, 10.64], [-1.96, 3.299, 10.629], [-7.713, -0.007, 10.657], [-5.77, 3.322, 10.739], [-1.982, 7.808, 11.278], [-3.828, -2.254, 11.31], [-7.724, -2.253, 11.372], [-7.727, 4.44, 11.437], [-3.828, 4.46, 11.465], [-5.769, 1.048, 11.474], [-1.893, 1.105, 11.478], [-5.934, -0.275, 13.582], [-2.602, 8.215, 13.784], [-3.566, 4.756, 13.792], [-8.018, 4.509, 13.81], [-1.305, 1.012, 13.824], [-3.603, -1.866, 13.881], [-7.422, -2.55, 13.969], [-6.091, 2.285, 14.365], [-6.034, 5.679, 15.35], [-3.292, 2.221, 15.307], [-1.375, 6.113, 15.334], [-7.515, -6.096, 16.255], [-2.73, -0.118, 16.804], [-7.39, 1.482, 16.646], [-3.55, 4.808, 16.64], [-6.352, -3.408, 16.839], [-5.43, -0.735, 17.17], [-3.98, 7.349, 17.837], [-5.545, 3.199, 17.952], [-1.142, 3.888, 17.93], [-8.975, 1.165, 18.83], [-1.979, 1.316, 19.19], [-7.215, 5.287, 19.041], [-5.429, -0.708, 20.027], [-8.341, -1.214, 20.145], [-3.46, -2.989, 20.187], [-7.241, -6.431, 20.214], [-4.589, 1.966, 20.248], [-3.429, 4.609, 20.62]]}}, {"contact_face": "(111)", "contact_strains_percent": [6.8, 6.8], "area_angstrom2": 89.7, "formula": "Au21Sb31Si112", "electron_barrier_eV": 0.74, "hole_barrier_eV": 0.37, "interface_energy_J_per_m2": 0.54, "k_mesh": [4, 4, 1], "largest_force_eV_per_angstrom": 0.084, "relaxation_settled": true, "thickest_mixed_layer_angstrom": 0.0, "contact_atoms": 52, "contact_atoms_over_3.6_angstrom_from_the_semiconductors": 36, "structure_from_the_learned_potential": {"lattice_angstrom": [[-1.923, 9.993, 0.0], [-7.693, -6.662, 0.0], [0.415, -2.369, 40.402]], "species": ["Sb", "Sb", "Sb", "Sb", "Sb", "Sb", "Sb", "Au", "Au", "Au", "Au", "Au", "Si", "Si", "Si", "Si", "Si", "Si", "Si", "Si", "Si", "Si", "Si", "Si", "Si", "Si", "Si", "Si", "Si", "Si", "Si", "Si", "Si", "Si", "Si", "Si", "Si", "Si", "Si", "Si", "Si", "Si", "Si", "Si", "Si", "Si", "Si", "Si", "Si", "Si", "Si", "Si", "Si", "Si", "Si", "Si", "Si", "Si", "Si", "Si", "Si", "Si", "Si", "Si", "Si", "Si", "Si", "Si", "Si", "Si", "Si", "Si", "Si", "Si", "Si", "Si", "Si", "Si", "Si", "Si", "Si", "Si", "Si", "Si", "Si", "Si", "Si", "Si", "Si", "Si", "Si", "Si", "Si", "Si", "Si", "Si", "Si", "Si", "Si", "Si", "Si", "Si", "Si", "Si", "Si", "Si", "Si", "Si", "Si", "Si", "Si", "Si", "Si", "Si", "Si", "Si", "Si", "Si", "Si", "Si", "Si", "Si", "Si", "Si", "Au", "Sb", "Au", "Au", "Au", "Sb", "Sb", "Sb", "Sb", "Sb", "Sb", "Sb", "Au", "Au", "Au", "Au", "Sb", "Sb", "Sb", "Sb", "Sb", "Sb", "Sb", "Sb", "Au", "Au", "Au", "Au", "Sb", "Sb", "Sb", "Sb", "Sb", "Sb", "Sb", "Sb", "Au", "Au", "Au", "Au"], "cartesian_positions_angstrom": [[-7.665, -2.202, -16.137], [-3.504, 6.361, -15.175], [-7.531, -6.214, -15.154], [-4.248, -0.092, -15.18], [-6.184, 6.044, -14.061], [-7.771, 1.687, -14.013], [-3.228, 2.394, -14.036], [-1.356, 5.453, -13.795], [-6.133, -1.476, -13.801], [-7.84, -3.888, -13.793], [-1.887, -1.096, -13.77], [-5.714, 3.414, -13.401], [-7.688, -4.412, -11.449], [-1.883, 5.55, -11.452], [-5.777, -1.122, -11.449], [-1.91, -1.106, -11.434], [-5.781, 5.573, -11.416], [-7.698, 2.184, -11.38], [-3.801, 2.234, -11.405], [-3.813, 6.661, -10.662], [-9.617, 3.356, -10.649], [-3.847, -0.014, -10.659], [-7.675, -0.032, -10.572], [-5.785, -3.321, -10.59], [-5.762, 3.329, -10.611], [-1.89, 3.358, -10.583], [-3.844, 6.658, -8.282], [-9.606, 3.337, -8.274], [-3.846, 0.008, -8.281], [-7.686, 0.003, -8.223], [-5.76, -3.331, -8.235], [-5.762, 3.334, -8.239], [-1.921, 3.335, -8.23], [-1.926, 7.776, -7.471], [-3.835, -2.214, -7.471], [-1.919, 1.106, -7.469], [-7.691, 4.441, -7.459], [-3.84, 4.45, -7.458], [-5.759, 1.109, -7.458], [-7.686, -2.222, -7.452], [-7.693, -2.221, -5.104], [-1.923, 7.773, -5.104], [-5.77, 1.11, -5.104], [-7.693, 4.442, -5.104], [-1.923, 1.11, -5.104], [-3.846, 4.442, -5.104], [-3.846, -2.221, -5.104], [-5.77, -1.11, -4.318], [-7.693, 2.221, -4.318], [-3.846, 2.221, -4.318], [-5.77, 5.552, -4.318], [-7.693, -4.442, -4.318], [-1.923, 5.552, -4.318], [-1.923, -1.11, -4.318], [-5.77, -1.11, -1.963], [-7.693, 2.221, -1.963], [-3.846, 2.221, -1.963], [-5.77, 5.552, -1.963], [-7.693, -4.442, -1.963], [-1.923, 5.552, -1.963], [-1.923, -1.11, -1.963], [-3.846, 0.0, -1.178], [-5.77, 3.331, -1.178], [-1.923, 3.331, -1.178], [-3.846, 6.662, -1.178], [-5.77, -3.331, -1.178], [-7.693, -0.0, -1.178], [-1.923, 9.993, -1.178], [-3.846, 0.0, 1.178], [-5.77, 3.331, 1.178], [-1.923, 3.331, 1.178], [-3.846, 6.662, 1.178], [-5.77, -3.331, 1.178], [-7.693, -0.0, 1.178], [-1.923, 9.993, 1.178], [-1.923, 1.11, 1.963], [-3.846, 4.442, 1.963], [-7.693, -2.221, 1.963], [-1.923, 7.773, 1.963], [-3.846, -2.221, 1.963], [-5.77, 1.11, 1.963], [-7.693, 4.442, 1.963], [-1.923, 1.11, 4.318], [-3.846, 4.442, 4.318], [-7.693, -2.221, 4.318], [-1.923, 7.773, 4.318], [-3.846, -2.221, 4.318], [-5.77, 1.11, 4.318], [-7.693, 4.442, 4.318], [-7.693, -4.442, 5.104], [-1.923, 5.552, 5.104], [-5.77, -1.11, 5.104], [-7.693, 2.221, 5.104], [-1.923, -1.11, 5.104], [-3.846, 2.221, 5.104], [-5.77, 5.552, 5.104], [-7.692, -4.458, 7.45], [-1.915, 5.567, 7.455], [-1.926, -1.11, 7.461], [-5.779, 5.544, 7.46], [-3.857, 2.217, 7.461], [-5.79, -1.099, 7.469], [-7.701, 2.206, 7.476], [-1.919, 3.34, 8.19], [-3.851, 6.659, 8.229], [-5.781, -3.327, 8.22], [-3.852, -0.007, 8.253], [-1.928, 9.982, 8.278], [-5.783, 3.324, 8.261], [-7.706, -0.002, 8.331], [-1.894, 3.369, 10.526], [-3.872, 6.661, 10.596], [-5.818, -3.334, 10.566], [-3.886, 0.005, 10.621], [-7.677, -6.649, 10.66], [-5.814, 3.301, 10.628], [-7.699, -0.022, 10.74], [-1.947, 1.154, 11.296], [-3.858, 4.403, 11.297], [-3.897, -2.23, 11.365], [-1.957, 7.781, 11.478], [-7.685, 4.481, 11.459], [-5.763, 1.108, 11.504], [-7.697, -2.263, 11.519], [-3.29, 7.226, 13.518], [-1.885, 1.861, 13.801], [-5.432, 1.036, 13.833], [-7.82, 4.719, 13.841], [-7.508, -2.848, 13.875], [-3.424, 4.389, 13.887], [-4.049, -2.644, 13.986], [-8.824, 1.919, 14.357], [-5.789, 3.594, 15.349], [-7.43, -0.493, 15.29], [-3.126, -0.207, 15.392], [-7.1, -4.405, 16.279], [-2.477, 9.278, 16.688], [-5.337, 0.981, 16.694], [-1.485, 4.476, 16.744], [-6.157, 5.968, 16.83], [-3.399, 6.533, 17.028], [-7.737, 1.851, 17.978], [-3.322, 2.665, 17.891], [-4.893, -1.586, 18.009], [-1.578, 0.517, 18.917], [-6.818, 4.425, 19.045], [-7.585, -2.077, 19.027], [-3.386, 6.526, 19.886], [-4.322, 3.732, 20.251], [-7.269, -4.616, 20.281], [-3.366, -1.227, 20.267], [-8.212, 0.41, 20.288], [-5.318, 0.981, 20.618], [-1.904, 3.046, 21.579], [-5.213, -3.011, 21.541], [-8.823, 2.877, 21.59], [-5.362, 4.85, 22.561], [-0.956, 5.633, 22.589], [-1.932, -0.918, 22.595], [-5.325, 0.974, 23.481], [-6.175, -1.716, 23.797], [-3.392, 6.526, 23.805], [-7.205, 3.074, 23.819], [-2.574, 1.567, 23.82]]}, "structure_relaxed_in_r2scan": {"lattice_angstrom": [[-1.923, 9.993, 0.0], [-7.693, -6.662, 0.0], [0.316, -2.326, 40.324]], "species": ["Sb", "Sb", "Sb", "Sb", "Sb", "Sb", "Sb", "Au", "Au", "Au", "Au", "Au", "Si", "Si", "Si", "Si", "Si", "Si", "Si", "Si", "Si", "Si", "Si", "Si", "Si", "Si", "Si", "Si", "Si", "Si", "Si", "Si", "Si", "Si", "Si", "Si", "Si", "Si", "Si", "Si", "Si", "Si", "Si", "Si", "Si", "Si", "Si", "Si", "Si", "Si", "Si", "Si", "Si", "Si", "Si", "Si", "Si", "Si", "Si", "Si", "Si", "Si", "Si", "Si", "Si", "Si", "Si", "Si", "Si", "Si", "Si", "Si", "Si", "Si", "Si", "Si", "Si", "Si", "Si", "Si", "Si", "Si", "Si", "Si", "Si", "Si", "Si", "Si", "Si", "Si", "Si", "Si", "Si", "Si", "Si", "Si", "Si", "Si", "Si", "Si", "Si", "Si", "Si", "Si", "Si", "Si", "Si", "Si", "Si", "Si", "Si", "Si", "Si", "Si", "Si", "Si", "Si", "Si", "Si", "Si", "Si", "Si", "Si", "Si", "Au", "Sb", "Au", "Au", "Au", "Sb", "Sb", "Sb", "Sb", "Sb", "Sb", "Sb", "Au", "Au", "Au", "Au", "Sb", "Sb", "Sb", "Sb", "Sb", "Sb", "Sb", "Sb", "Au", "Au", "Au", "Au", "Sb", "Sb", "Sb", "Sb", "Sb", "Sb", "Sb", "Sb", "Au", "Au", "Au", "Au"], "cartesian_positions_angstrom": [[-7.624, -2.216, -16.115], [-3.507, 6.387, -15.105], [-7.498, -6.216, -15.108], [-4.202, -0.108, -15.152], [-6.212, 6.098, -14.06], [-7.73, 1.69, -13.979], [-3.252, 2.419, -14.011], [-1.412, 5.312, -13.765], [-6.197, -1.373, -13.78], [-7.73, -3.881, -13.762], [-1.829, -1.078, -13.782], [-5.703, 3.464, -13.324], [-7.691, -4.414, -11.425], [-1.908, 5.544, -11.434], [-5.795, -1.114, -11.434], [-1.926, -1.103, -11.434], [-5.801, 5.554, -11.391], [-7.712, 2.178, -11.342], [-3.815, 2.235, -11.369], [-3.833, 6.659, -10.681], [-9.634, 3.355, -10.653], [-3.86, -0.018, -10.668], [-7.695, -0.038, -10.568], [-5.792, -3.317, -10.588], [-5.78, 3.318, -10.591], [-1.901, 3.354, -10.58], [-3.851, 6.656, -8.294], [-9.614, 3.336, -8.277], [-3.85, 0.004, -8.287], [-7.699, 0.0, -8.221], [-5.759, -3.334, -8.236], [-5.767, 3.33, -8.221], [-1.925, 3.329, -8.229], [-1.935, 7.777, -7.474], [-3.836, -2.217, -7.475], [-1.925, 1.102, -7.47], [-7.698, 4.44, -7.461], [-3.843, 4.45, -7.462], [-5.765, 1.101, -7.461], [-7.688, -2.225, -7.455], [-7.693, -2.221, -5.104], [-1.923, 7.773, -5.104], [-5.77, 1.11, -5.104], [-7.693, 4.442, -5.104], [-1.923, 1.11, -5.104], [-3.846, 4.442, -5.104], [-3.846, -2.221, -5.104], [-5.77, -1.11, -4.318], [-7.693, 2.221, -4.318], [-3.846, 2.221, -4.318], [-5.77, 5.552, -4.318], [-7.693, -4.442, -4.318], [-1.923, 5.552, -4.318], [-1.923, -1.11, -4.318], [-5.77, -1.11, -1.963], [-7.693, 2.221, -1.963], [-3.846, 2.221, -1.963], [-5.77, 5.552, -1.963], [-7.693, -4.442, -1.963], [-1.923, 5.552, -1.963], [-1.923, -1.11, -1.963], [-3.846, 0.0, -1.178], [-5.77, 3.331, -1.178], [-1.923, 3.331, -1.178], [-3.846, 6.662, -1.178], [-5.77, -3.331, -1.178], [-7.693, 0.0, -1.178], [-1.923, 9.993, -1.178], [-3.846, 0.0, 1.178], [-5.77, 3.331, 1.178], [-1.923, 3.331, 1.178], [-3.846, 6.662, 1.178], [-5.77, -3.331, 1.178], [-7.693, 0.0, 1.178], [-1.923, 9.993, 1.178], [-1.923, 1.11, 1.963], [-3.846, 4.442, 1.963], [-7.693, -2.221, 1.963], [-1.923, 7.773, 1.963], [-3.846, -2.221, 1.963], [-5.77, 1.11, 1.963], [-7.693, 4.442, 1.963], [-1.923, 1.11, 4.318], [-3.846, 4.442, 4.318], [-7.693, -2.221, 4.318], [-1.923, 7.773, 4.318], [-3.846, -2.221, 4.318], [-5.77, 1.11, 4.318], [-7.693, 4.442, 4.318], [-7.693, -4.442, 5.104], [-1.923, 5.552, 5.104], [-5.77, -1.11, 5.104], [-7.693, 2.221, 5.104], [-1.923, -1.11, 5.104], [-3.846, 2.221, 5.104], [-5.77, 5.552, 5.104], [-7.688, -4.458, 7.456], [-1.909, 5.566, 7.458], [-1.918, -1.109, 7.469], [-5.774, 5.538, 7.465], [-3.854, 2.216, 7.465], [-5.785, -1.101, 7.473], [-7.697, 2.206, 7.485], [-1.914, 3.34, 8.186], [-3.846, 6.655, 8.224], [-5.773, -3.329, 8.221], [-3.847, -0.01, 8.25], [-1.917, 9.984, 8.292], [-5.777, 3.318, 8.277], [-7.7, -0.002, 8.337], [-1.899, 3.363, 10.515], [-3.877, 6.646, 10.588], [-5.813, -3.33, 10.566], [-3.884, 0.004, 10.612], [-7.67, -6.645, 10.685], [-5.805, 3.293, 10.653], [-7.703, -0.023, 10.751], [-1.952, 1.152, 11.28], [-3.848, 4.396, 11.316], [-3.89, -2.232, 11.338], [-1.974, 7.773, 11.46], [-7.664, 4.489, 11.461], [-5.76, 1.096, 11.499], [-7.703, -2.263, 11.49], [-3.314, 7.273, 13.505], [-1.903, 1.842, 13.777], [-5.481, 1.022, 13.844], [-7.689, 4.853, 13.832], [-7.547, -2.855, 13.829], [-3.314, 4.409, 13.895], [-4.109, -2.589, 13.951], [-8.812, 1.933, 14.324], [-5.718, 3.525, 15.232], [-7.436, -0.507, 15.285], [-3.098, -0.223, 15.381], [-7.15, -4.422, 16.229], [-2.459, 9.299, 16.662], [-5.329, 0.969, 16.734], [-1.51, 4.506, 16.792], [-6.168, 5.914, 16.747], [-3.412, 6.515, 16.982], [-7.742, 1.833, 17.99], [-3.331, 2.666, 17.885], [-4.876, -1.606, 17.958], [-1.572, 0.53, 18.899], [-6.799, 4.408, 18.975], [-7.552, -2.12, 18.986], [-3.379, 6.53, 19.835], [-4.327, 3.735, 20.225], [-7.224, -4.634, 20.249], [-3.359, -1.235, 20.226], [-8.202, 0.375, 20.264], [-5.324, 0.965, 20.613], [-1.914, 3.012, 21.562], [-5.194, -2.999, 21.537], [-8.8, 2.863, 21.569], [-5.362, 4.866, 22.52], [-0.985, 5.609, 22.542], [-1.918, -0.894, 22.54], [-5.359, 0.994, 23.469], [-6.241, -1.704, 23.781], [-3.393, 6.548, 23.697], [-7.216, 3.121, 23.807], [-2.629, 1.591, 23.798]]}}], "run_times": ["structure search with the learned potential PET-MAD, 7 runs (157 to 175 atoms): 622 to 918 s each on 16 vCPUs (AMD EPYC).", "structure search with the learned potential PET-MAD, 4 runs (154 to 185 atoms): 840 to 937 s each on 16 vCPUs (AMD EPYC, Intel Xeon).", "r²SCAN relaxation of a contact's cell in our DFT code, 4 runs (154 to 185 atoms): 102 to 170 s each on 16 vCPUs (AMD EPYC, Intel Xeon).", "r²SCAN single point of a contact's cell in our DFT code, 3 runs (154 to 185 atoms): 136 to 672 s each on 32 vCPUs (Intel Xeon).", "r²SCAN single point of the bulk semiconductor in our DFT code (2 atoms): 6 s on 16 vCPUs (AMD EPYC).", "r²SCAN single points of the bulk references in our DFT code (2 atoms): 4 s on 16 vCPUs (AMD EPYC).", "r²SCAN single points of the bulk references in our DFT code, 3 runs (1 to 12 atoms): 4 to 8 s each on 8 vCPUs (AMD EPYC).", "r²SCAN single point of a contact's cell in our DFT code (178 atoms): 79 s on 16 vCPUs (AMD EPYC)."]}